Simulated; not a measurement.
{"formula": "FeGeAsO", "space_group": "Pmc2_1", "property": "relaxed structure and formation energy", "method": {"name": "r²SCAN", "program": "dft", "known_error": "On magnetic metals in our tests, it missed measured formation enthalpies by 0.08 eV per atom and volumes by 2% on average. Its competing phases and elements may have used any of our builds. Put on one zero, their energies agreed within 0.13 meV per atom in nine of ten, but about one magnetic run in fifty ended in another state."}, "notes": ["DFT took every step of the relaxation. No distortion of lower symmetry was looked for, except any that an order of spins or orbitals brings, so the crystal may be unstable against one.", "The hull is built from a list of measured and predicted phases of these elements, in the same method. Most of those were relaxed by a learned potential and then loosely by DFT, which in a few left the potential's cell as it was.", "In our tests the cohesive energies of 22 transition metals missed by 0.4 eV per atom on average, and a compound carries its elements' errors in proportion.", "The states at the Fermi level are averaged over about 0.1 eV.", "Our list of phases has no other structure of this formula, so none was compared.", "r²SCAN can give a metal moments that are too large, or that the real one lacks, and can choose the wrong order."], "values": {"formation_energy_eV_per_atom": -0.359, "energy_above_hull_meV_per_atom": 398, "cohesive_energy_eV_per_atom": 3.92, "band_gap_eV": 0.0, "states_at_fermi_level_per_eV_per_atom": 0.27, "unenhanced_sommerfeld_coefficient_mJ_per_K2_per_mol_of_atoms": 0.64, "density_g_per_cm3": 5.39, "volume_Å3_per_atom": 16.89, "magnetic_order": "antiferromagnetic", "kind_of_order_is_decided_in_this_method": true, "net_moment_μB_per_formula_unit": 0.0, "dimensions_of_bonding": 3, "is_polar": true, "nearest_neighbours_Å": {"Fe–O": 2.01, "Ge–O": 2.08, "Fe–As": 2.4}, "neighbours": {"Fe": "2 O at 2.01 and 2.04 Å (122° apart) and 2 As at 2.40 Å [FeO₂As₂ tetrahedron, angles 101 to 122°]", "Ge": "2 O at 2.08 Å (139° apart) and 2 As at 2.52 and 2.53 Å [GeO₂As₂, with angles of 96, 99, 107 and 139°]", "As": "2 Fe at 2.40 Å and 2 Ge at 2.52 and 2.53 Å", "O": "2 Fe at 2.01 and 2.04 Å and 2 Ge at 2.08 Å"}, "shortest_distances_of_other_pairs_Å": {"Fe–Ge": 3.13, "Fe–Fe": 3.33, "Ge–Ge": 3.89}, "lowest_mixture_of_other_formulas": [{"formula": "Fe3O4", "space_group": "Fd-3m", "share_of_atoms": 0.438, "formation_energy_eV_per_atom": -1.639, "structure_is_from": "the Materials Project"}, {"formula": "GeAs", "space_group": "C2/m", "share_of_atoms": 0.25, "formation_energy_eV_per_atom": -0.061, "structure_is_from": "the Materials Project"}, {"formula": "FeAs2", "space_group": "Pnnm", "share_of_atoms": 0.188, "formation_energy_eV_per_atom": -0.134, "structure_is_from": "the Materials Project"}, {"formula": "Ge", "share_of_atoms": 0.125}], "energy_above_that_mixture_meV_per_atom": 398, "lower_form_from_a_second_start": {"space_group": "Pmc2_1", "cell": {"a": 4.236, "b": 5.859, "c": 5.318}, "sites": [["Fe", "2a", 0, 0.0669, 0], ["Ge", "2b", 0.5, 0.3241, 0.3396], ["As", "2b", 0.5, 0.2346, 0.8279], ["O", "2a", 0, 0.2173, 0.3181]]}}, "structure": {"cell": {"a": 3.892, "b": 5.976, "c": 5.807}, "sites": [["Fe", "2a", 0, 0.1368, 0], ["Ge", "2b", 0.5, 0.2805, 0.3945], ["As", "2b", 0.5, 0.3018, 0.8279], ["O", "2a", 0, 0.169, 0.344]], "relaxed_in": "r²SCAN", "before_relaxation": {"source": "a calculated one from the Open Quantum Materials Database", "space_group": "Pmc2_1", "cell": {"a": 3.939, "b": 5.994, "c": 5.971}, "sites": [["Fe", "2a", 0, 0.1429, 0], ["Ge", "2b", 0.5, 0.2788, 0.3963], ["As", "2b", 0.5, 0.3147, 0.8117], ["O", "2a", 0, 0.1694, 0.3382]]}}, "notes_on_the_results": {"notes": ["Through its 2 As and 2 O, Fe shares corners with 4 Fe (Fe–O/As–Fe 108 to 111°) and 8 Ge. Through its 2 As and 2 O, Ge shares corners with 8 Fe and 4 Ge (Ge–O/As–Ge 102 to 139°).", "Started from a learned potential's guess instead, DFT relaxes the crystal into another form, with space group Pmc2_1 and 16.50 Å³ per atom, which is 16 meV per atom lower, and which the energy above the hull doesn't count. That form is antiferromagnetic, with moments of up to 3.00 μB within atomic spheres.", "Neighbours in that form: Fe has 2 O at 1.91 and 1.93 Å (148° apart), 2 As at 2.51 Å and 2 Fe at 2.77 Å [FeO₂As₂, with angles of 98, 99, 115 and 148°; 2 more As at 3.26 Å]. Ge has 2 O at 2.21 Å (147° apart), 4 As (3 at 2.59 to 2.77 and 1 at 3.27 Å) and 4 Fe (2 at 3.17 and 2 at 3.23 Å). As has 2 Fe at 2.51 Å and 4 Ge (3 at 2.59 to 2.77 and 1 at 3.27 Å). O has 2 Fe at 1.91 and 1.93 Å (93° apart) and 2 Ge at 2.21 Å. The shortest Ge–Ge distance is 3.36 Å.", "The other values and the later notes are of the crystal, and not of that form.", "The formation energy is relative to ferromagnetic bcc Fe, diamond Ge, black As (not its usual form) and O₂ molecules.", "It has no gap, as the valence and conduction bands overlap, by at least 0.22 eV."]}, "run_times": {"relaxation_and_ground_state": ["The learned potential PET-OMat, first guess at the structure, which DFT may not use (8 atoms): 11 s on 4 vCPUs (AMD EPYC).", "r²SCAN single point, 14 runs (8 atoms): from 11 s (72 k-points, spin-polarised) to 58 s (400 k-points, spin-polarised, light settings) on 4 vCPUs, summing to 4.5 min.", "r²SCAN single point, 30 runs (spin-polarised): from 9 s to 41 s (both of those: 16 atoms, 192 k-points, light settings) on 16 vCPUs, summing to 9.9 min.", "r²SCAN relaxation, 11 runs (spin-polarised): from 13 s (8 atoms, 280 k-points, 5 steps) to 46 s (16 atoms, 150 k-points, 7 steps) on 16 vCPUs, summing to 5.4 min.", "r²SCAN single point with band energies, 3 runs (16 atoms, 360 k-points, spin-polarised): from 29 s (bands at 33 k-points) to 68 s (bands at 170 k-points) on 16 vCPUs (AMD EPYC), summing to 2.5 min.", "Together these used 5.1 vCPU-hours."]}}